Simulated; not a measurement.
{"formula": "Cu(IO3)2·2H2O", "space_group": "P2_1/c", "property": "lattice thermal conductivity", "of": {"temperature_K": 300}, "method": {"name": "the phonons' Boltzmann equation with three-phonon, four-phonon and isotope scattering but none by spins, and wave-like tunnelling between branches, on forces from r²SCAN+rVV10", "program": "The DFT code, phono3py 4.13 and FourPhonon 1.3, with our own scripts for the force constants", "known_error": "In our test of r²SCAN+rVV10 near 300 K on 14 crystals of layers or chains, and none of molecules, it was typically a factor of 1.4 from the measured value, and mostly too high. None of those was a metal or a magnet, or held hydrogen."}, "notes": ["The conductivity is a mean over directions, for the perfect lattice as it is at 0 K, whether or not that survives to this temperature.", "The force constants were fitted to the forces in 70 randomly displaced supercells, with Born charges found by perturbation theory with PBEsol+U, on the crystal as relaxed in that, with a U of 7 eV on Cu.", "Across weak bonds the value is the least sure: in three layered crystals, other random supercells moved it by 11 to 24%, and the ratio of the best direction to the worst by up to 37%.", "The forces are those of the antiferromagnetic state that was calculated, at 0 K. Heat that the spins carry is left out, and so is their scattering of phonons. That scattering would lower the lattice's part, above all where the spins are disordered. In our test at 300 K, MnF₂, MnO and MnTe, and NiO and Fe₂O₃ with a U, came out at 0.7 to 1.4 times their measured conductivities, but Cr₂O₃ at 3.4 times.", "The strongest bonds set the cubic forces' share, which says little of a loosely held atom.", "The carriers' medians are weighted by the heat that each mode carries, and that of the free path needn't be the product of the other two. These medians follow whichever modes still carry the heat, so more scattering can raise them.", "Branches are counted from the lowest at each wavevector.", "The phonons' mesh has 189 wavevectors, and a listed mode's share of the heat is that of all its equivalent wavevectors together. The modes nearest Γ also stand for the longer waves that the mesh misses, so their shares, and those of the lowest frequencies, depend on the mesh.", "Tunnelling between branches is in the conductivity, and is left out of the shares of the heat and of the medians.", "Hydrogen's zero-point motion is large, and its effect on the force constants is left out. In our test, r²SCAN gave LiH 1.5 times its measured conductivity, and NaH 3 times a pressed pellet's.", "An element's sites are numbered in the order in which the structure lists them.", "The heat capacity and the diffusivity too are the vibrations' alone.", "Wavevectors q are in the reciprocal axes of the conventional cell.", "The values leave out spin–orbit coupling.", "The remaining notes are on the crystal's structure and ground state.", "Without a U, the gap in r²SCAN+rVV10 of a compound with moments on an open d shell can be several times too narrow.", "r²SCAN+rVV10 can choose the wrong magnetic order, or give one to a crystal that really has none."], "caution": "The crystal's structure or ground state is in some doubt; see the notes after the results.", "values": {"conductivity_W_per_m_K": 2.4, "conductivity_by_axis_W_per_m_K": {"a": 2.8, "b": 2.0, "c": 2.2}, "principal_conductivities_W_per_m_K": [2.0, 2.2, 3.0], "isotopically_pure_conductivity_W_per_m_K": 2.4, "conductivity_in_100_nm_grains_W_per_m_K": 2.0, "conductivity_by_axis_within_one_100_nm_grain_W_per_m_K": {"a": 2.3, "b": 1.7, "c": 1.9}, "frequency_below_which_heat_is_carried_in_100_nm_grains_cm-1": {"50%": 54, "90%": 159}, "percent_of_heat_by_the_lowest_three_branches_in_100_nm_grains": 61, "lattice_thermal_diffusivity_mm2_per_s": 1.1, "isochoric_heat_capacity_MJ_per_m3_K": 2.29, "heat_carriers": {"median_free_path_nm": 15, "median_speed_km_per_s": 2.2, "median_lifetime_ps": 7.0, "percent_of_heat_capacity_that_carries_half_the_heat": 1.1}, "frequency_below_which_heat_is_carried_cm-1": {"50%": 45, "90%": 121}, "percent_of_heat_by_frequency_cm-1": {"0 to 25": 17, "25 to 50": 38, "50 to 75": 22, "75 to 100": 10, "100 to 125": 3, "125 to 150": 1, "150 to 175": 1, "175 to 200": 1, "200 to 225": 1, "225 to 250": 1, "over 250": 4}, "percent_of_heat_by_branch": {"1": 26, "2": 21, "3": 20, "4": 6, "5": 5, "6": 3, "7 to 90": 18}, "modes_that_carry_the_most_heat": [{"branch": 3, "at": "q = (1/7, 0, 0)", "equivalent_wavevectors": 2, "frequency_cm-1": 33, "speed_km_per_s": 4.6, "lifetime_ps": 21, "percent_of_heat": 4.3}, {"branch": 3, "at": "q = (1/7, 1/9, 0)", "equivalent_wavevectors": 4, "frequency_cm-1": 41, "speed_km_per_s": 4.0, "lifetime_ps": 11, "percent_of_heat": 3.3}, {"branch": 3, "at": "q = (0, 1/9, 0)", "equivalent_wavevectors": 2, "frequency_cm-1": 24, "speed_km_per_s": 2.9, "lifetime_ps": 27, "percent_of_heat": 2.5}, {"branch": 2, "at": "q = (1/7, 0, 0)", "equivalent_wavevectors": 2, "frequency_cm-1": 18, "speed_km_per_s": 2.6, "lifetime_ps": 34, "percent_of_heat": 2.3}, {"branch": 1, "at": "q = (1/7, 1/9, 0)", "equivalent_wavevectors": 4, "frequency_cm-1": 22, "speed_km_per_s": 2.1, "lifetime_ps": 26, "percent_of_heat": 2.3}, {"branch": 2, "at": "q = (1/7, 1/9, 0)", "equivalent_wavevectors": 4, "frequency_cm-1": 30, "speed_km_per_s": 2.9, "lifetime_ps": 13, "percent_of_heat": 2.1}, {"branch": 3, "at": "q = (0, 0, 1/3)", "equivalent_wavevectors": 2, "frequency_cm-1": 42, "speed_km_per_s": 3.7, "lifetime_ps": 9.2, "percent_of_heat": 1.9}, {"branch": 1, "at": "q = (0, 1/9, 0)", "equivalent_wavevectors": 2, "frequency_cm-1": 17, "speed_km_per_s": 2.2, "lifetime_ps": 34, "percent_of_heat": 1.8}], "heat_capacity_weighted_anharmonic_linewidth_percent_of_frequency": 3.6, "cubic_forces_at_classical_thermal_displacements_percent_of_harmonic": 19, "four_phonon_percent_of_heat_carrying_phonons_scattering": 10, "tunnelling_percent_of_conductivity": 17}, "structure": {"cell": {"a": 6.658, "b": 4.66, "c": 11.198, "beta": 103.77}, "sites": [["Cu", "2a", 0, 0, 0], ["H", "4e", 0.1818, 0.0803, 0.428], ["H", "4e", 0.3432, 0.2344, 0.54], ["I", "4e", 0.2612, 0.6243, 0.2666], ["O", "4e", 0.0704, 0.6945, 0.8348], ["O", "4e", 0.2113, 0.7131, 0.6148], ["O", "4e", 0.2245, 0.2317, 0.9676], ["O", "4e", 0.4781, 0.6511, 0.8408]], "relaxed_in": "r²SCAN+rVV10", "starting_structure": "a measured one from the Crystallography Open Database"}, "ground_state": {"method": "r²SCAN+rVV10", "program": "dft", "energy_above_hull_meV_per_atom": 0, "magnetic_order": "antiferromagnetic", "kind_of_order_is_decided_in_this_method": false}, "notes_on_the_results": {"notes": ["The direction of the lowest principal value lies along b.", "The conductivity would be 10% higher without four-phonon scattering, and 1% higher in the relaxation-time approximation.", "Our own correction for the longest sound waves, which phono3py's mesh samples poorly, gives 12% of the conductivity.", "The grains' walls are taken to scatter every phonon. The conductivity in grains includes 0.42 W/(m K) of tunnelling, which was calculated again with the walls' scattering added to the modes' widths. The values by axis within one grain include tunnelling.", "Tunnelling isn't calculated again for the mean values without four-phonon scattering and with one isotope of each element, but is held at 0.42 W/(m K).", "By the fitted force constants, the lowest optical mode at Γ is 58 cm⁻¹, moving the atoms mostly along a, with 71% of its kinetic energy on I and 29% on O (14% on O4); and the lowest mode of the waves that double the cell, at q = (0, 0, 1/2), is 37 cm⁻¹, with 61% of its kinetic energy on I, 28% on O and 10% on Cu. Under 40 cm⁻¹ the fit can be off by tens of cm⁻¹, and can hide a weak instability. A mode can be low because its atoms are heavy, so these shares needn't show which atom is held most loosely.", "A separate calculation of its harmonic spectrum, by frozen waves, found no imaginary mode at its own wavevectors.", "The remaining notes are on the crystal's structure and ground state.", "The magnetic order is undecided, since the lowest states are too close to rank with confidence.", "The gap depends on the order: in r²SCAN+rVV10 and on the same k-points, another state, with a net moment of 1.0 μB per formula unit, has a gap that is 0.09 eV narrower."]}, "run_times": {"this_property": ["Drawing of randomly displaced supercells: 4 s on 4 vCPUs (AMD EPYC).", "r²SCAN+rVV10 single point, 74 runs (spin-polarised): from 25 s (90 atoms, 2×2×2 k-mesh) to 2.4 min (150 atoms, 8 k-points) on 16 vCPUs (AMD EPYC), summing to 66 min.", "PBEsol+U single point, 2 runs (30 atoms, 36 k-points, spin-polarised): 9 to 12 s each on 16 vCPUs (AMD EPYC).", "PBEsol+U search for the lowest filling of the orbitals (30 atoms, 8 k-points, spin-polarised, light settings): 26 s on 4 vCPUs (AMD EPYC).", "PBEsol+U relaxation, 2 runs (30 atoms, spin-polarised): 38 s (120 k-points, 2 steps) and 40 s (36 k-points, 10 steps) on 16 vCPUs.", "PBEsol+U single point with band energies, 5 runs (30 atoms, 120 k-points, spin-polarised): from 24 s (bands at 15 k-points) to 47 s (bands at 124 k-points) on 16 vCPUs (AMD EPYC), summing to 2.9 min.", "PBEsol+U DFPT permittivity and Born charges with their ground state (30 atoms, 48 k-points, further k-points of its own for the field's response, spin-polarised): 98 s on 16 vCPUs (AMD EPYC).", "phono3py and FourPhonon, phonon Boltzmann transport with three-phonon scattering and randomly sampled four-phonon processes, after a fit of force constants to given forces (30 atoms, 189 three-phonon q-points): 9.9 min on 16 vCPUs (AMD EPYC).", "Together these used 22 vCPU-hours."]}}